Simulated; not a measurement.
{"material": "amorphous Y₀.₇B₀.₃O₁.₅ on GaN", "family": "amorphous insulators on GaN and silicon carbide", "design": {"channel": "GaN", "host": "Y", "guest": "B", "share": 0.3, "nitrogen": 0}, "what": "one cell of amorphous Y₀.₇B₀.₃O₁.₅", "formula": "Y28B12O60", "method": "Quenched from the melt with the learned potential PET-MAD, which also gave the vibrations, and relaxed with its cell in r²SCAN (our DFT code). The gap with vibrations is from one snapshot, so its difference from the gap at rest is noisy. A gap is at Γ. It passes over one filled level for every 20 anions, and up to as many empty ones that are spread over fewer than ten atoms. The optical permittivity is from r²SCAN in VASP.", "check_against_measurements": {"summary": "Barriers for holes were compared with 18 photoemission values from three groups, mostly of simple oxides on GaN. A change of insulator within one group's values was 0.63 eV off, against 1.03 eV for predicting no change, but among the metal oxides alone it was hardly better than predicting no change. Barriers for electrons failed the same check (1.6 eV off, no better than no change), and oxynitrides, the interface's own dipole and the other properties are unchecked.", "properties": {"barrier for holes": {"bar": "missed, with an error in a change of 0.63 eV, where 0.5 was allowed and predicting no change gives 1.03", "least_change_taken_as_resolved": "0.65 eV"}}, "failed": {"barrier for electrons": "an error in a change of 1.63 eV, against a bar of 0.50 and 1.60 for predicting no change"}}, "known_limit": "Against 12 measured cases on GaN and SiC, ten of this method's conduction edges were within about 0.8 eV, as often high as low. MgO's was about 3 eV too low, and that of an oxide of Al and Ti 1.5 eV too high. So a change in the barrier for electrons between insulators was no better than predicting none.", "caveats": ["By our own rule, a cell is partly crystallised if its cations' strongest Bragg peak is over half a perfect crystal's. Glassy ones have 0.15 to 0.4 of it, and some lie between.", "The hybrid's gaps of these glasses can miss those of real films by about 2 eV either way. Silica's is 9.9 eV against a measured 8.9 (Afanas'ev and Stesmans, 2000), and MgO's barriers on GaN are 2.3 eV for holes and 0.1 for electrons, against a measured 1.2 and 2.8 (Supardan and colleagues, 2019)."], "quench_ps": 13.8, "partly_crystallised": false, "density_g_cm3": 4.416, "optical_permittivity_zz": 3.452, "gap_ev": {"r2scan": 4.721, "hse06": 5.723, "dielectric_dependent_pbe0": 6.827, "dielectric_dependent_pbe0_with_vibrations": 6.821}, "cations": {"B": {"anions_around": 3.0, "median_bond_angstrom": 1.377}, "Y": {"anions_around": 6.893, "median_bond_angstrom": 2.343}}, "largest_force_left_ev_angstrom": 0.021, "structure_from_learned_potential": {"lattice_angstrom": [[11.096, 0.0, 0.0], [0.0, 11.096, 0.0], [0.0, 0.0, 11.096]], "sites_fractional": [["Y", 0.3234, 0.2657, 0.2635], ["Y", 0.9433, 0.8392, 0.2069], ["O", 0.739, 0.916, 0.864], ["B", 0.4983, 0.3567, 0.0689], ["B", 0.6993, 0.7026, 0.186], ["O", 0.1242, 0.2737, 0.2434], ["Y", 0.5406, 0.0993, 0.4598], ["B", 0.925, 0.379, 0.0248], ["O", 0.2521, 0.8371, 0.5434], ["O", 0.4383, 0.1008, 0.8303], ["Y", 0.0487, 0.4599, 0.2261], ["O", 0.4884, 0.6162, 0.406], ["Y", 0.5036, 0.4429, 0.5009], ["B", 0.2934, 0.7228, 0.1331], ["O", 0.6137, 0.8096, 0.5857], ["O", 0.4963, 0.7552, 0.8249], ["O", 0.9321, 0.9672, 0.7709], ["Y", 0.4234, 0.8438, 0.6547], ["O", 0.1951, 0.1971, 0.9475], ["O", 0.4902, 0.3739, 0.316], ["Y", 0.2005, 0.0217, 0.484], ["Y", 0.6195, 0.1094, 0.9025], ["Y", 0.3273, 0.0105, 0.9568], ["O", 0.7231, 0.0913, 0.5555], ["O", 0.526, 0.9306, 0.3319], ["O", 0.7645, 0.7859, 0.125], ["O", 0.1392, 0.9186, 0.2999], ["O", 0.1017, 0.7767, 0.8958], ["Y", 0.6101, 0.7652, 0.3985], ["O", 0.9404, 0.3194, 0.7329], ["Y", 0.1247, 0.7467, 0.4258], ["O", 0.8876, 0.4887, 0.335], ["B", 0.8641, 0.6064, 0.3278], ["O", 0.7471, 0.1211, 0.0528], ["B", 0.8654, 0.398, 0.7883], ["Y", 0.9886, 0.6144, 0.9435], ["Y", 0.3566, 0.1888, 0.6859], ["Y", 0.1009, 0.127, 0.1191], ["O", 0.1656, 0.0826, 0.6715], ["Y", 0.6989, 0.6672, 0.7208], ["O", 0.5507, 0.5202, 0.6988], ["O", 0.0568, 0.6865, 0.6262], ["Y", 0.8294, 0.9273, 0.5365], ["Y", 0.1748, 0.5009, 0.6571], ["B", 0.8674, 0.1109, 0.0617], ["Y", 0.6787, 0.0065, 0.2057], ["O", 0.7434, 0.6331, 0.2823], ["O", 0.685, 0.2597, 0.8025], ["O", 0.5389, 0.2723, 0.9934], ["O", 0.9408, 0.6986, 0.3524], ["O", 0.047, 0.4122, 0.021], ["O", 0.349, 0.6031, 0.689], ["O", 0.9116, 0.0406, 0.1576], ["O", 0.6944, 0.6246, 0.9116], ["O", 0.298, 0.6137, 0.0742], ["O", 0.1573, 0.5528, 0.8506], ["O", 0.5362, 0.9714, 0.0469], ["Y", 0.113, 0.8775, 0.7046], ["B", 0.4401, 0.5421, 0.7507], ["O", 0.4033, 0.0244, 0.5851], ["O", 0.341, 0.1067, 0.3743], ["Y", 0.4349, 0.5491, 0.2249], ["O", 0.9469, 0.1671, 0.9854], ["O", 0.783, 0.4642, 0.7273], ["O", 0.2968, 0.7285, 0.2562], ["O", 0.0135, 0.6573, 0.1299], ["Y", 0.3454, 0.9361, 0.2457], ["Y", 0.0582, 0.1754, 0.8101], ["O", 0.1176, 0.9733, 0.9777], ["O", 0.2931, 0.4044, 0.5009], ["O", 0.5804, 0.4453, 0.1051], ["O", 0.9021, 0.6761, 0.7747], ["O", 0.5774, 0.7002, 0.1699], ["O", 0.6911, 0.3943, 0.4647], ["O", 0.5145, 0.2576, 0.5864], ["O", 0.0247, 0.9209, 0.5234], ["O", 0.9268, 0.8721, 0.9643], ["O", 0.4191, 0.4968, 0.8644], ["B", 0.2332, 0.4716, 0.4159], ["Y", 0.3019, 0.6964, 0.8868], ["O", 0.3774, 0.3705, 0.096], ["O", 0.8611, 0.4151, 0.9177], ["O", 0.2555, 0.4664, 0.2947], ["O", 0.1397, 0.5434, 0.4524], ["Y", 0.6987, 0.3568, 0.2736], ["O", 0.8694, 0.3658, 0.1306], ["Y", 0.6094, 0.7922, 0.9774], ["B", 0.936, 0.6927, 0.6578], ["Y", 0.6383, 0.4336, 0.8925], ["B", 0.8618, 0.9201, 0.8626], ["O", 0.8439, 0.7266, 0.5831], ["O", 0.2886, 0.8766, 0.798], ["O", 0.2178, 0.3307, 0.7474], ["O", 0.3145, 0.8253, 0.0641], ["B", 0.0536, 0.8761, 0.9488], ["O", 0.2979, 0.0908, 0.1386], ["O", 0.6493, 0.1694, 0.299], ["Y", 0.729, 0.2769, 0.6169], ["Y", 0.2442, 0.3909, 0.9382], ["O", 0.7796, 0.8945, 0.3478]]}, "structure_after_r2scan": {"lattice_angstrom": [[10.487, -0.045, -0.152], [-0.045, 10.863, -0.153], [-0.152, -0.153, 11.818]], "sites_fractional": [["Y", 0.2961, 0.2661, 0.2825], ["Y", 0.9744, 0.8332, 0.1934], ["O", 0.7466, 0.9369, 0.8793], ["B", 0.476, 0.3371, 0.0736], ["B", 0.6887, 0.702, 0.1837], ["O", 0.0976, 0.2777, 0.2262], ["Y", 0.5293, 0.1167, 0.4606], ["B", 0.9415, 0.384, 0.9891], ["O", 0.252, 0.8349, 0.571], ["O", 0.4758, 0.0562, 0.8184], ["Y", 0.0374, 0.471, 0.1915], ["O", 0.4731, 0.6205, 0.3947], ["Y", 0.4731, 0.4558, 0.5004], ["B", 0.332, 0.7128, 0.0873], ["O", 0.6226, 0.8197, 0.589], ["O", 0.5219, 0.7457, 0.8088], ["O", 0.9523, 0.993, 0.8043], ["Y", 0.4393, 0.8799, 0.6788], ["O", 0.2081, 0.1565, 0.9314], ["O", 0.4725, 0.3743, 0.3255], ["Y", 0.2008, 0.0142, 0.504], ["Y", 0.6453, 0.1205, 0.9161], ["Y", 0.3556, 0.0076, 0.9678], ["O", 0.711, 0.1153, 0.5726], ["O", 0.5121, 0.9282, 0.3264], ["O", 0.7567, 0.8004, 0.1474], ["O", 0.1312, 0.8867, 0.3332], ["O", 0.1177, 0.781, 0.9024], ["Y", 0.603, 0.7739, 0.4075], ["O", 0.967, 0.3313, 0.7043], ["Y", 0.0772, 0.7435, 0.4662], ["O", 0.8694, 0.4755, 0.3022], ["B", 0.8514, 0.5981, 0.3074], ["O", 0.7324, 0.1602, 0.091], ["B", 0.8983, 0.4166, 0.7614], ["Y", 0.9582, 0.6383, 0.9162], ["Y", 0.3697, 0.1822, 0.7117], ["Y", 0.1019, 0.1406, 0.0936], ["O", 0.1701, 0.0835, 0.6819], ["Y", 0.6928, 0.6701, 0.7193], ["O", 0.5691, 0.5027, 0.6858], ["O", 0.0657, 0.6785, 0.6541], ["Y", 0.8083, 0.9408, 0.5527], ["Y", 0.1522, 0.4756, 0.6613], ["B", 0.8528, 0.1199, 0.0761], ["Y", 0.6799, 0.0069, 0.219], ["O", 0.7242, 0.6384, 0.2835], ["O", 0.6908, 0.2859, 0.8211], ["O", 0.4919, 0.2689, 0.9771], ["O", 0.9488, 0.6803, 0.3178], ["O", 0.0684, 0.3646, 0.0099], ["O", 0.351, 0.5544, 0.6798], ["O", 0.9068, 0.0418, 0.1563], ["O", 0.7335, 0.6307, 0.911], ["O", 0.3127, 0.5952, 0.0408], ["O", 0.147, 0.5423, 0.844], ["O", 0.5554, 0.9816, 0.0454], ["Y", 0.1118, 0.8812, 0.7221], ["B", 0.4562, 0.5142, 0.7418], ["O", 0.4003, 0.0393, 0.583], ["O", 0.3203, 0.1009, 0.3781], ["Y", 0.4199, 0.5444, 0.2244], ["O", 0.9204, 0.1531, 0.9822], ["O", 0.8255, 0.498, 0.7083], ["O", 0.3198, 0.7326, 0.1995], ["O", 0.0062, 0.6546, 0.0944], ["Y", 0.3167, 0.9348, 0.2522], ["Y", 0.0576, 0.1795, 0.8049], ["O", 0.1316, 0.9182, 0.0682], ["O", 0.2625, 0.3772, 0.4713], ["O", 0.5759, 0.4098, 0.1185], ["O", 0.8914, 0.7484, 0.756], ["O", 0.5765, 0.67, 0.1335], ["O", 0.674, 0.4036, 0.4736], ["O", 0.4935, 0.2727, 0.5918], ["O", 0.0129, 0.9234, 0.5531], ["O", 0.9353, 0.8702, 0.9702], ["O", 0.4468, 0.4922, 0.8554], ["B", 0.2012, 0.4706, 0.4156], ["Y", 0.3109, 0.6832, 0.8622], ["O", 0.3549, 0.3583, 0.1138], ["O", 0.9002, 0.4249, 0.8811], ["O", 0.2218, 0.4876, 0.3009], ["O", 0.1235, 0.5439, 0.4763], ["Y", 0.6812, 0.3552, 0.2955], ["O", 0.8561, 0.4073, 0.0688], ["Y", 0.6107, 0.7961, 0.9782], ["B", 0.9367, 0.7042, 0.654], ["Y", 0.6683, 0.4378, 0.9429], ["B", 0.8756, 0.9358, 0.8798], ["O", 0.8639, 0.7096, 0.5581], ["O", 0.2968, 0.8794, 0.8083], ["O", 0.2285, 0.3215, 0.7613], ["O", 0.378, 0.801, 0.016], ["B", 0.0706, 0.8597, 0.9799], ["O", 0.2997, 0.0931, 0.1465], ["O", 0.6468, 0.167, 0.3182], ["Y", 0.7015, 0.3092, 0.6331], ["Y", 0.2642, 0.3949, 0.9345], ["O", 0.7667, 0.9065, 0.3776]]}, "run_times": ["r²SCAN and HSE06 on the channel's crystal in our DFT code (4 atoms): 11 s on 16 vCPUs (Intel Xeon).", "melt, quench and vibrations of the glass with PET-MAD, 6 runs (100 atoms): 1,463 to 1,581 s each on 4 vCPUs (AMD EPYC).", "r²SCAN relaxation of the glass in our DFT code, 6 runs (100 atoms): 143 to 268 s each on 16 vCPUs (AMD EPYC).", "levels of the glass in our DFT code, once with HSE06 and twice with dielectric-dependent PBE0, 6 runs (100 atoms): 179 to 656 s each on 16 vCPUs (AMD EPYC, Intel Xeon).", "melt and quench of the insulator on the channel with PET-MAD, 10 runs (287 atoms): 721 to 3,861 s each on 16 vCPUs (AMD EPYC, Intel Xeon).", "r²SCAN relaxation of the stack in our DFT code, 10 runs (377 atoms): 347 to 742 s each on 16 vCPUs (AMD EPYC, Intel Xeon)."]}